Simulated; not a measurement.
{"formula": "Mn2PtAuSb2", "space_group": "R3m", "property": "orbital make-up of the electronic states", "method": {"name": "r²SCAN, with Löwdin's projections of the states", "program": "our DFT code", "known_error": "In our tests on 61 crystals, our DFT code and VASP agreed within 0.05 eV on a centre and 1 point on a share nine times in ten, but another choice of orbitals often changes a share by 10 to 60% of itself, and typically moves a centre by 0.1 eV, or by 0.3 for an early metal's d and 0.7 for a metal's p."}, "notes": ["Our DFT code projects the states on free atoms' orbitals, made orthogonal by Löwdin's method, and our own script averages over energy, so counts and shares are approximate.", "A shell's centre is the mean energy of the middle 80% of its filled states, over all its element's atoms, and its marks are the means around their 10% and 90% points. Its count includes its share of the bonds, so a formally empty shell has one too.", "Energies are from the Fermi level, and states are counted down to −12 eV, or −17 for Sb 5s and Sb 5p. A shell may have gaps between its marks, so its centre is a mean and needn't be a level. Weight in a distant band can pull a mark far out, and the centre too.", "Densities of states are of both spins, and are converged to about 5%, except beside narrow peaks and in dips. Those at the Fermi level are averaged over about 0.1 eV, so beside a steep edge they take in its tail.", "The rest of the states lies in shells that aren't named, such as most elements' outer s, or in no orbital, as between the atoms. Most metals' empty p shells aren't projected on, so their neighbours' counts and shares take in part of that weight.", "These states are calculated without spin–orbit coupling, which would split Au 5d, Pt 5d and Sb 5p.", "The remaining notes are on the crystal's structure and ground state.", "r²SCAN can give a metal moments that are too large, or that the real one lacks, and can choose the wrong order.", "r²SCAN's large moments on Mn made several metals' volumes over 5% too large in our tests."], "structure": {"cell": {"a": 4.461, "c": 21.947}, "sites": [["Mn", "3a", 0, 0, 0], ["Mn", "3a", 0, 0, 0.4946], ["Pt", "3a", 0, 0, 0.1214], ["Au", "3a", 0, 0, 0.6231], ["Sb", "3a", 0, 0, 0.2438], ["Sb", "3a", 0, 0, 0.75]], "relaxed_in": "r²SCAN", "starting_structure": "a calculated one from the Alexandria database"}, "values": {"filled_shells": {"Mn 3d": {"electrons_per_atom": 5.4, "centre_eV": -3.54, "lower_mark_eV": -5.2, "upper_mark_eV": -2.0}, "Pt 5d": {"electrons_per_atom": 9.1, "centre_eV": -4.05, "lower_mark_eV": -5.7, "upper_mark_eV": -2.0}, "Au 5d": {"electrons_per_atom": 9.6, "centre_eV": -5.8, "lower_mark_eV": -6.7, "upper_mark_eV": -4.0}, "Sb 5s": {"electrons_per_atom": 1.7, "centre_eV": -10.03, "lower_mark_eV": -11.4, "upper_mark_eV": -3.4}, "Sb 5p": {"electrons_per_atom": 3.8, "centre_eV": -3.89, "lower_mark_eV": -6.8, "upper_mark_eV": -1.0}}, "states_at_the_fermi_level_per_eV_per_atom": 0.2, "mean_states_per_eV_per_atom_in_ranges_from_the_fermi_level": {"−1.5 to 0 eV": 0.37, "−0.3 to 0 eV": 0.22, "0 to 0.3 eV": 0.17, "0 to 1.5 eV": 0.34}, "shares_at_the_fermi_level_percent": {"Sb 5p": 48, "Mn 3d": 17, "Pt 5d": 10, "Au 5d": 4, "Sb 5s": 3, "the rest": 18}, "states_at_the_fermi_level_per_eV_per_atom_of_its_element": {"Mn 3d": 0.1, "Pt 5d": 0.12, "Au 5d": 0.043, "Sb 5s": 0.017, "Sb 5p": 0.29}}, "ground_state": {"method": "r²SCAN", "program": "our DFT code", "energy_above_hull_meV_per_atom": 15, "magnetic_order": "ferromagnetic"}, "notes_on_the_results": {"notes": ["Within 1.5 eV of the Fermi level the density of states, per eV and atom and averaged over about 0.1 eV, is highest (1.01) at the upper end of that range. Within 1.5 eV of the Fermi level it is lowest (0.11) at +0.65 eV."]}, "run_times": {"this_property": ["Our DFT code, r²SCAN single point with density of states (6 atoms, 9×9×9 k-mesh, 17×17×17 k-mesh for the density of states, spin-polarised): 55 s on 16 vCPUs (AMD EPYC)."]}}